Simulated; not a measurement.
{"material": "amorphous Ti₀.₈P₀.₂O₂.₁ on Ge", "family": "amorphous insulators on silicon, germanium and other cubic channels", "design": {"channel": "Ge", "host": "Ti", "guest": "P", "share": 0.2, "nitrogen": 0}, "what": "one periodic stack of amorphous Ti₀.₈P₀.₂O₂.₁ and Ge(001), with two interfaces", "formula": "Ti32Ge88O100P8", "method": "A stack is periodic, with two abrupt interfaces on Ge(001), and has no native oxide, interlayer, hydrogen or fixed charge. The insulator has just enough extra anions to take the electrons of the faces' cut bonds. The insulator was melted and quenched between the faces by the learned potential PET-MAD, with every mass set to 25 u, under restraints that keep the channel whole, its back bonds free of anions, the anions apart and the film unpolarised. Then r²SCAN relaxed it for up to about eight steps at one k-point, with the channel's inner planes held, and lined up the two sides by the potentials at their atoms. The insulator's edges are medians over 6 cells of the glass alone, which PET-MAD quenched and r²SCAN relaxed. They are from PBE0 with 1/ε∞ of exact exchange, in one snapshot of PET-MAD's zero-point and 300 K vibrations. The channel's edges are HSE06's at r²SCAN's lattice, with the valence edge raised as spin–orbit coupling raises r²SCAN's. The code is our DFT code, but for the channel's lattice and spin–orbit shift and the glass's ε∞, which are VASP's.", "check_against_measurements": {"summary": "This method failed its check, against internal photoemission from one group on 12 channels and photoemission from seven groups on silicon. Between channels, a change in the insulator's conduction edge over the channel's valence edge was 0.68 eV off (root mean square), where 0.5 was allowed and predicting no change gives 0.70. A change of insulator was 0.69 eV off for electrons, against 0.64, and 0.87 for holes, against 0.92. Without silica, both were about twice as far off as predicting no change. Against internal photoemission, the conduction edges of insulators other than silica lay 0.5 eV too low on silicon, on average, and 0.5 eV too high on germanium. Barriers for holes were 0.7 eV too high on average, and Al₂O₃'s and HfO₂'s on silicon 0.9 to 2.3 eV too high. Nine of the alloy channels weren't compared, SiGe among them. The channel's gap, which the barrier for electrons subtracts, is unchecked, as are the density, the permittivity and the bonds.", "properties": {}}, "caveats": ["The potential feels no long-range field, and it sets where the ions near the interface end up, and so the interface's dipole. Melting eight pairs again in r²SCAN moved their mean barriers by up to 0.7 eV, and the standard errors leave that out.", "A stack has a gap if r²SCAN gives it over 0.3 eV at its one k-point. The others are averaged in, and the mean is unsound if they are the majority.", "By our own rule, a cell is partly crystallised if its cations' strongest Bragg peak is over half a perfect crystal's. Glassy ones have 0.15 to 0.4 of it, and some lie between.", "The hybrid's gaps of these glasses can miss those of real films by about 2 eV either way. Silica's is 9.9 eV against a measured 8.9 (Afanas'ev and Stesmans, 2000)."], "this_stack": {"electron_barrier_ev": 1.482, "hole_barrier_ev": 3.251, "r2scan_gap_at_one_k_point_ev": 0.758}, "mean_of_all_stacks": {"electron_barrier_ev": 1.644, "hole_barrier_ev": 3.087, "percent_with_a_gap": 100.0}, "partly_crystallised": false, "strongest_bragg_peak_of_the_cations": 0.235, "mean_atom_of_the_channel_faces": {"bonds_to_insulator_anions": 2.125, "bonds_to_insulator_cations": 0.0, "bonds_along_the_face": 0.0, "share_with_under_four_bonds": 0.0}, "largest_force_left_ev_angstrom": 0.116, "quench_ps": 14.1, "structure_from_learned_potential": {"lattice_angstrom": [[11.361, 0.0, 0.0], [0.0, 11.361, 0.0], [0.0, 0.0, 31.059]], "sites_fractional": [["Ge", 0.9765, 0.9803, 0.4539], ["Ge", 0.2783, 0.2731, 0.4699], ["Ge", 0.0367, 0.5256, 0.4558], ["Ge", 0.2341, 0.7369, 0.4559], ["Ge", 0.4963, 0.0046, 0.4587], ["Ge", 0.7187, 0.216, 0.4663], ["Ge", 0.4647, 0.4893, 0.4589], ["Ge", 0.7753, 0.772, 0.457], ["Ge", 0.1369, 0.3698, 0.414], ["Ge", 0.3639, 0.1288, 0.4144], ["Ge", 0.1216, 0.8731, 0.4106], ["Ge", 0.3716, 0.6278, 0.4096], ["Ge", 0.6169, 0.3709, 0.4192], ["Ge", 0.8683, 0.1313, 0.414], ["Ge", 0.6206, 0.8705, 0.4136], ["Ge", 0.8803, 0.6242, 0.4132], ["Ge", 0.0007, 0.2533, 0.3685], ["Ge", 0.2472, 0.001, 0.367], ["Ge", 0.9981, 0.7482, 0.3652], ["Ge", 0.2488, 0.498, 0.3656], ["Ge", 0.4981, 0.2486, 0.3683], ["Ge", 0.7462, 0.0005, 0.3677], ["Ge", 0.5005, 0.7496, 0.3662], ["Ge", 0.7466, 0.4967, 0.3704], ["Ge", 0.125, 0.125, 0.3201], ["Ge", 0.375, 0.375, 0.3201], ["Ge", 0.125, 0.625, 0.3201], ["Ge", 0.375, 0.875, 0.3201], ["Ge", 0.625, 0.125, 0.3201], ["Ge", 0.875, 0.375, 0.3201], ["Ge", 0.625, 0.625, 0.3201], ["Ge", 0.875, 0.875, 0.3201], ["Ge", 0.0, 0.0, 0.2743], ["Ge", 0.25, 0.25, 0.2743], ["Ge", 0.0, 0.5, 0.2743], ["Ge", 0.25, 0.75, 0.2743], ["Ge", 0.5, 0.0, 0.2743], ["Ge", 0.75, 0.25, 0.2743], ["Ge", 0.5, 0.5, 0.2743], ["Ge", 0.75, 0.75, 0.2743], ["Ge", 0.125, 0.375, 0.2286], ["Ge", 0.375, 0.125, 0.2286], ["Ge", 0.125, 0.875, 0.2286], ["Ge", 0.375, 0.625, 0.2286], ["Ge", 0.625, 0.375, 0.2286], ["Ge", 0.875, 0.125, 0.2286], ["Ge", 0.625, 0.875, 0.2286], ["Ge", 0.875, 0.625, 0.2286], ["Ge", 0.0, 0.25, 0.1829], ["Ge", 0.25, 0.0, 0.1829], ["Ge", 0.0, 0.75, 0.1829], ["Ge", 0.25, 0.5, 0.1829], ["Ge", 0.5, 0.25, 0.1829], ["Ge", 0.75, 0.0, 0.1829], ["Ge", 0.5, 0.75, 0.1829], ["Ge", 0.75, 0.5, 0.1829], ["Ge", 0.125, 0.125, 0.1372], ["Ge", 0.375, 0.375, 0.1372], ["Ge", 0.125, 0.625, 0.1372], ["Ge", 0.375, 0.875, 0.1372], ["Ge", 0.625, 0.125, 0.1372], ["Ge", 0.875, 0.375, 0.1372], ["Ge", 0.625, 0.625, 0.1372], ["Ge", 0.875, 0.875, 0.1372], ["Ge", 0.0031, 0.0008, 0.0917], ["Ge", 0.2562, 0.2481, 0.0889], ["Ge", 0.004, 0.4983, 0.0921], ["Ge", 0.2518, 0.7476, 0.0935], ["Ge", 0.5047, 0.0002, 0.0909], ["Ge", 0.7451, 0.2543, 0.0915], ["Ge", 0.5011, 0.5002, 0.0915], ["Ge", 0.7531, 0.7476, 0.0907], ["Ge", 0.1303, 0.3787, 0.0458], ["Ge", 0.3912, 0.1285, 0.0424], ["Ge", 0.1381, 0.8781, 0.049], ["Ge", 0.3778, 0.6275, 0.0488], ["Ge", 0.6299, 0.3877, 0.0443], ["Ge", 0.8784, 0.1334, 0.0499], ["Ge", 0.63, 0.875, 0.0459], ["Ge", 0.8854, 0.6253, 0.0467], ["Ge", 0.9861, 0.2689, 0.0039], ["Ge", 0.2837, 0.9762, 0.003], ["Ge", 0.0078, 0.7612, 0.0045], ["Ge", 0.2391, 0.5237, 0.0024], ["Ge", 0.5252, 0.2535, 0.9949], ["Ge", 0.7803, 0.9873, 0.0059], ["Ge", 0.487, 0.7642, 0.0044], ["Ge", 0.7827, 0.4865, 0.0004], ["O", 0.3928, 0.8773, 0.9845], ["O", 0.8818, 0.373, 0.9861], ["O", 0.8048, 0.2773, 0.805], ["O", 0.234, 0.2474, 0.9264], ["O", 0.4964, 0.7646, 0.5564], ["O", 0.8752, 0.0633, 0.8322], ["O", 0.1993, 0.2182, 0.7916], ["Ti", 0.4029, 0.0975, 0.6395], ["O", 0.0938, 0.0102, 0.7264], ["O", 0.994, 0.3305, 0.8381], ["O", 0.3548, 0.8308, 0.8479], ["O", 0.1767, 0.4469, 0.8026], ["P", 0.8042, 0.9124, 0.5981], ["O", 0.6985, 0.9887, 0.5836], ["O", 0.7968, 0.449, 0.8448], ["O", 0.0507, 0.1505, 0.5701], ["P", 0.9843, 0.0851, 0.7208], ["O", 0.8527, 0.67, 0.67], ["O", 0.8996, 0.8871, 0.9991], ["O", 0.1392, 0.8261, 0.8791], ["O", 0.3067, 0.8059, 0.4986], ["Ti", 0.9737, 0.0543, 0.6161], ["Ti", 0.3673, 0.8535, 0.5506], ["Ti", 0.0027, 0.6969, 0.6831], ["O", 0.2188, 0.3915, 0.6637], ["O", 0.5646, 0.4529, 0.6742], ["Ti", 0.1233, 0.1085, 0.9223], ["O", 0.0432, 0.0433, 0.5006], ["Ti", 0.6006, 0.6572, 0.5387], ["O", 0.5632, 0.994, 0.7326], ["P", 0.8618, 0.3326, 0.8467], ["O", 0.9784, 0.4677, 0.5033], ["O", 0.9793, 0.1304, 0.6749], ["O", 0.1298, 0.6376, 0.4785], ["O", 0.9766, 0.1857, 0.7565], ["O", 0.7856, 0.2852, 0.688], ["O", 0.3569, 0.3852, 0.8826], ["Ti", 0.6593, 0.6525, 0.9225], ["Ti", 0.3993, 0.1136, 0.5496], ["Ti", 0.8762, 0.8645, 0.9288], ["O", 0.5656, 0.3254, 0.8319], ["P", 0.1206, 0.1204, 0.53], ["Ti", 0.8226, 0.1171, 0.7831], ["Ti", 0.8081, 0.6251, 0.6161], ["O", 0.7471, 0.7812, 0.9426], ["O", 0.734, 0.2113, 0.523], ["O", 0.2025, 0.7142, 0.7978], ["O", 0.1179, 0.9907, 0.6255], ["P", 0.5013, 0.9192, 0.7673], ["O", 0.62, 0.3253, 0.7459], ["Ti", 0.0099, 0.4619, 0.5605], ["Ti", 0.4845, 0.4696, 0.8558], ["O", 0.4285, 0.1877, 0.7651], ["Ti", 0.3193, 0.1168, 0.8035], ["O", 0.832, 0.2626, 0.888], ["O", 0.7759, 0.0166, 0.9478], ["O", 0.2348, 0.0534, 0.5391], ["O", 0.5611, 0.5101, 0.8988], ["O", 0.3945, 0.1607, 0.8516], ["Ti", 0.1756, 0.8452, 0.6298], ["Ti", 0.6869, 0.4176, 0.7936], ["P", 0.0953, 0.4214, 0.6819], ["O", 0.2422, 0.979, 0.787], ["O", 0.9354, 0.5897, 0.5867], ["O", 0.9085, 0.3596, 0.5776], ["O", 0.8695, 0.0204, 0.7357], ["O", 0.6518, 0.5777, 0.5883], ["Ti", 0.8436, 0.3165, 0.6316], ["O", 0.3873, 0.2245, 0.51], ["Ti", 0.5467, 0.1614, 0.8316], ["O", 0.0428, 0.7647, 0.6323], ["O", 0.9934, 0.6158, 0.8146], ["O", 0.3293, 0.7165, 0.9156], ["Ti", 0.5865, 0.442, 0.6179], ["O", 0.4441, 0.2904, 0.9474], ["Ti", 0.7327, 0.1556, 0.9193], ["O", 0.6606, 0.1246, 0.7849], ["O", 0.8761, 0.8788, 0.4771], ["Ti", 0.9418, 0.7531, 0.7912], ["Ti", 0.0903, 0.3215, 0.7847], ["Ti", 0.9941, 0.9755, 0.858], ["O", 0.1316, 0.0719, 0.8638], ["O", 0.653, 0.2067, 0.9661], ["O", 0.1679, 0.425, 0.5762], ["O", 0.0354, 0.8835, 0.809], ["O", 0.0867, 0.5561, 0.6856], ["O", 0.4299, 0.432, 0.6012], ["Ti", 0.5551, 0.1684, 0.7317], ["Ti", 0.7073, 0.4159, 0.702], ["O", 0.2951, 0.4481, 0.9558], ["O", 0.4561, 0.9877, 0.515], ["O", 0.6204, 0.0969, 0.4628], ["O", 0.4689, 0.0036, 0.8055], ["O", 0.7148, 0.7151, 0.5049], ["O", 0.3149, 0.0398, 0.6844], ["Ti", 0.2035, 0.8525, 0.8239], ["O", 0.8344, 0.1643, 0.6096], ["O", 0.5246, 0.5504, 0.5066], ["O", 0.5429, 0.6755, 0.9648], ["O", 0.3889, 0.9808, 0.5983], ["O", 0.8515, 0.948, 0.643], ["O", 0.7332, 0.6685, 0.8686], ["O", 0.7713, 0.4744, 0.645], ["O", 0.0248, 0.199, 0.9568], ["O", 0.6288, 0.1164, 0.88], ["O", 0.2154, 0.0154, 0.9548], ["Ti", 0.6913, 0.1597, 0.5758], ["O", 0.5335, 0.7411, 0.8779], ["O", 0.0874, 0.3719, 0.7274], ["O", 0.3313, 0.4211, 0.4762], ["O", 0.785, 0.7453, 0.791], ["O", 0.1383, 0.5821, 0.8869], ["O", 0.2093, 0.8163, 0.6881], ["O", 0.0077, 0.7625, 0.9466], ["O", 0.1582, 0.6416, 0.9803], ["P", 0.4004, 0.7241, 0.8731], ["O", 0.5291, 0.1508, 0.5824], ["Ti", 0.1595, 0.7072, 0.9188], ["O", 0.378, 0.607, 0.848], ["Ti", 0.2844, 0.3688, 0.6086], ["P", 0.328, 0.3402, 0.9272], ["O", 0.5693, 0.8182, 0.7872], ["O", 0.6752, 0.3104, 0.6051], ["O", 0.9892, 0.0016, 0.9181], ["Ti", 0.2492, 0.9385, 0.7216], ["O", 0.9987, 0.3735, 0.6536], ["O", 0.1517, 0.2375, 0.5058], ["O", 0.7461, 0.5397, 0.9505], ["O", 0.8884, 0.8493, 0.8725], ["O", 0.7677, 0.7823, 0.5958], ["O", 0.9891, 0.7562, 0.7362], ["O", 0.5159, 0.1675, 0.6753], ["O", 0.3906, 0.8694, 0.745], ["O", 0.2625, 0.7846, 0.586], ["Ti", 0.1446, 0.5846, 0.8267], ["O", 0.9133, 0.9494, 0.5711], ["Ti", 0.6561, 0.7029, 0.8218], ["O", 0.3174, 0.2071, 0.6069], ["O", 0.7651, 0.4897, 0.7504], ["O", 0.5937, 0.5474, 0.8106]]}, "structure_after_r2scan": {"lattice_angstrom": [[11.361, 0.0, 0.0], [0.0, 11.361, 0.0], [0.0, 0.0, 31.059]], "sites_fractional": [["Ge", 0.9761, 0.9721, 0.4521], ["Ge", 0.2676, 0.2669, 0.4637], ["Ge", 0.03, 0.5261, 0.4519], ["Ge", 0.2303, 0.7336, 0.4518], ["Ge", 0.5003, 0.011, 0.4559], ["Ge", 0.725, 0.2159, 0.4603], ["Ge", 0.4678, 0.4858, 0.455], ["Ge", 0.769, 0.7687, 0.4528], ["Ge", 0.131, 0.3709, 0.4129], ["Ge", 0.3647, 0.1276, 0.4127], ["Ge", 0.12, 0.8714, 0.408], ["Ge", 0.3735, 0.6269, 0.4083], ["Ge", 0.6203, 0.3701, 0.417], ["Ge", 0.8733, 0.1272, 0.4128], ["Ge", 0.6178, 0.8722, 0.4123], ["Ge", 0.8764, 0.6244, 0.4105], ["Ge", 0.0004, 0.2519, 0.3668], ["Ge", 0.2477, 0.0002, 0.3656], ["Ge", 0.9971, 0.7469, 0.3633], ["Ge", 0.2481, 0.4972, 0.3649], ["Ge", 0.4985, 0.2479, 0.3671], ["Ge", 0.7472, 0.9998, 0.3668], ["Ge", 0.4997, 0.7503, 0.3646], ["Ge", 0.746, 0.4958, 0.3679], ["Ge", 0.125, 0.125, 0.3201], ["Ge", 0.375, 0.375, 0.3201], ["Ge", 0.125, 0.625, 0.3201], ["Ge", 0.375, 0.875, 0.3201], ["Ge", 0.625, 0.125, 0.3201], ["Ge", 0.875, 0.375, 0.3201], ["Ge", 0.625, 0.625, 0.3201], ["Ge", 0.875, 0.875, 0.3201], ["Ge", 0.0, 0.0, 0.2743], ["Ge", 0.25, 0.25, 0.2743], ["Ge", 0.0, 0.5, 0.2743], ["Ge", 0.25, 0.75, 0.2743], ["Ge", 0.5, 0.0, 0.2743], ["Ge", 0.75, 0.25, 0.2743], ["Ge", 0.5, 0.5, 0.2743], ["Ge", 0.75, 0.75, 0.2743], ["Ge", 0.125, 0.375, 0.2286], ["Ge", 0.375, 0.125, 0.2286], ["Ge", 0.125, 0.875, 0.2286], ["Ge", 0.375, 0.625, 0.2286], ["Ge", 0.625, 0.375, 0.2286], ["Ge", 0.875, 0.125, 0.2286], ["Ge", 0.625, 0.875, 0.2286], ["Ge", 0.875, 0.625, 0.2286], ["Ge", 0.0, 0.25, 0.1829], ["Ge", 0.25, 0.0, 0.1829], ["Ge", 0.0, 0.75, 0.1829], ["Ge", 0.25, 0.5, 0.1829], ["Ge", 0.5, 0.25, 0.1829], ["Ge", 0.75, 0.0, 0.1829], ["Ge", 0.5, 0.75, 0.1829], ["Ge", 0.75, 0.5, 0.1829], ["Ge", 0.125, 0.125, 0.1372], ["Ge", 0.375, 0.375, 0.1372], ["Ge", 0.125, 0.625, 0.1372], ["Ge", 0.375, 0.875, 0.1372], ["Ge", 0.625, 0.125, 0.1372], ["Ge", 0.875, 0.375, 0.1372], ["Ge", 0.625, 0.625, 0.1372], ["Ge", 0.875, 0.875, 0.1372], ["Ge", 0.0035, 0.9996, 0.0917], ["Ge", 0.254, 0.2498, 0.0885], ["Ge", 0.0021, 0.4994, 0.0922], ["Ge", 0.2516, 0.7453, 0.0927], ["Ge", 0.5031, 0.0002, 0.0905], ["Ge", 0.7474, 0.2527, 0.0919], ["Ge", 0.4999, 0.5002, 0.0914], ["Ge", 0.7523, 0.748, 0.0904], ["Ge", 0.1252, 0.3797, 0.0445], ["Ge", 0.3849, 0.1246, 0.0413], ["Ge", 0.134, 0.8741, 0.0478], ["Ge", 0.3751, 0.6231, 0.046], ["Ge", 0.6304, 0.3846, 0.0452], ["Ge", 0.88, 0.1327, 0.0487], ["Ge", 0.6262, 0.8731, 0.0447], ["Ge", 0.8829, 0.6242, 0.0454], ["Ge", 0.9817, 0.2706, 0.0017], ["Ge", 0.2798, 0.97, 0.0019], ["Ge", 0.0051, 0.7579, 0.0024], ["Ge", 0.229, 0.5242, 0.9992], ["Ge", 0.5186, 0.2562, 0.9978], ["Ge", 0.7778, 0.9866, 0.0066], ["Ge", 0.4832, 0.7622, 0.0026], ["Ge", 0.7793, 0.4832, 0.0001], ["O", 0.3877, 0.8724, 0.9817], ["O", 0.8683, 0.364, 0.9828], ["O", 0.8003, 0.271, 0.8014], ["O", 0.2524, 0.2292, 0.9303], ["O", 0.4922, 0.7689, 0.5485], ["O", 0.8737, 0.0583, 0.8304], ["O", 0.1956, 0.2092, 0.7903], ["Ti", 0.3911, 0.0969, 0.6406], ["O", 0.0872, 0.9992, 0.7258], ["O", 0.9891, 0.3254, 0.8338], ["O", 0.3477, 0.8146, 0.8438], ["O", 0.1649, 0.4423, 0.7957], ["P", 0.7987, 0.9061, 0.5918], ["O", 0.7025, 0.9877, 0.5731], ["O", 0.7931, 0.4442, 0.8402], ["O", 0.0489, 0.1312, 0.5657], ["P", 0.978, 0.0736, 0.7192], ["O", 0.835, 0.6702, 0.6654], ["O", 0.8946, 0.8854, 0.997], ["O", 0.1331, 0.8302, 0.8784], ["O", 0.2966, 0.8026, 0.4963], ["Ti", 0.9694, 0.0428, 0.6131], ["Ti", 0.3625, 0.8603, 0.5444], ["Ti", 0.9853, 0.6796, 0.6807], ["O", 0.2199, 0.4024, 0.6566], ["O", 0.5624, 0.4371, 0.668], ["Ti", 0.1211, 0.1058, 0.9226], ["O", 0.0558, 0.9999, 0.5006], ["Ti", 0.5944, 0.6554, 0.5349], ["O", 0.5588, 0.9866, 0.7308], ["P", 0.8573, 0.3268, 0.8431], ["O", 0.9721, 0.4673, 0.4997], ["O", 0.9715, 0.1146, 0.673], ["O", 0.1266, 0.6343, 0.4741], ["O", 0.9697, 0.1777, 0.7533], ["O", 0.7862, 0.278, 0.6835], ["O", 0.3644, 0.375, 0.8864], ["Ti", 0.6556, 0.653, 0.9221], ["Ti", 0.4005, 0.1216, 0.5472], ["Ti", 0.8676, 0.8673, 0.9289], ["O", 0.5642, 0.3187, 0.8288], ["P", 0.1216, 0.0959, 0.5266], ["Ti", 0.8177, 0.1085, 0.7817], ["Ti", 0.7994, 0.6196, 0.6113], ["O", 0.7341, 0.7871, 0.9406], ["O", 0.7651, 0.2171, 0.5156], ["O", 0.1898, 0.7039, 0.7954], ["O", 0.1136, 0.9787, 0.6253], ["P", 0.4974, 0.9124, 0.7659], ["O", 0.6168, 0.3158, 0.7419], ["Ti", 0.0074, 0.4605, 0.5561], ["Ti", 0.4852, 0.4596, 0.8557], ["O", 0.422, 0.178, 0.7613], ["Ti", 0.318, 0.1091, 0.8017], ["O", 0.8262, 0.2593, 0.8846], ["O", 0.7684, 0.0236, 0.9487], ["O", 0.2392, 0.0399, 0.5396], ["O", 0.567, 0.5025, 0.8969], ["O", 0.3924, 0.1568, 0.8491], ["Ti", 0.1729, 0.8348, 0.6297], ["Ti", 0.684, 0.4123, 0.7899], ["P", 0.0963, 0.407, 0.6781], ["O", 0.2367, 0.9706, 0.787], ["O", 0.9299, 0.5867, 0.5832], ["O", 0.9088, 0.3565, 0.5731], ["O", 0.8645, 0.0086, 0.7351], ["O", 0.6467, 0.572, 0.5845], ["Ti", 0.8459, 0.3102, 0.6274], ["O", 0.3641, 0.2284, 0.5086], ["Ti", 0.5463, 0.155, 0.8301], ["O", 0.0453, 0.744, 0.6326], ["O", 0.9764, 0.6075, 0.8076], ["O", 0.3196, 0.707, 0.9124], ["Ti", 0.5865, 0.4318, 0.6118], ["O", 0.4233, 0.3416, 0.9641], ["Ti", 0.7241, 0.1583, 0.9187], ["O", 0.655, 0.1172, 0.783], ["O", 0.8685, 0.8754, 0.473], ["Ti", 0.935, 0.7511, 0.7864], ["Ti", 0.0866, 0.3099, 0.7802], ["Ti", 0.9919, 0.9715, 0.8588], ["O", 0.1254, 0.0723, 0.8639], ["O", 0.6286, 0.216, 0.9589], ["O", 0.1686, 0.4202, 0.5685], ["O", 0.0271, 0.876, 0.8081], ["O", 0.0641, 0.5357, 0.6877], ["O", 0.4306, 0.4306, 0.5937], ["Ti", 0.5512, 0.16, 0.7291], ["Ti", 0.7039, 0.4054, 0.6975], ["O", 0.2438, 0.4485, 0.9479], ["O", 0.448, 0.9897, 0.5103], ["O", 0.6194, 0.1045, 0.4665], ["O", 0.466, 0.9967, 0.8041], ["O", 0.7097, 0.7045, 0.4999], ["O", 0.3034, 0.0409, 0.6852], ["Ti", 0.1953, 0.8426, 0.8222], ["O", 0.8403, 0.159, 0.6045], ["O", 0.518, 0.5458, 0.5046], ["O", 0.5333, 0.6726, 0.9617], ["O", 0.4074, 0.9946, 0.5975], ["O", 0.8379, 0.9425, 0.6375], ["O", 0.7304, 0.6659, 0.8671], ["O", 0.773, 0.4672, 0.6408], ["O", 0.0268, 0.2073, 0.9536], ["O", 0.6297, 0.1082, 0.8773], ["O", 0.2036, 0.0025, 0.9543], ["Ti", 0.7046, 0.1598, 0.5653], ["O", 0.5269, 0.7336, 0.8762], ["O", 0.1044, 0.341, 0.7206], ["O", 0.3325, 0.4147, 0.4649], ["O", 0.779, 0.7429, 0.7881], ["O", 0.1216, 0.5854, 0.882], ["O", 0.219, 0.8114, 0.6862], ["O", 0.9979, 0.7605, 0.9441], ["O", 0.1494, 0.647, 0.9787], ["P", 0.3948, 0.712, 0.8708], ["O", 0.5458, 0.1664, 0.562], ["Ti", 0.1494, 0.7048, 0.9164], ["O", 0.3778, 0.5934, 0.8467], ["Ti", 0.2848, 0.3707, 0.6022], ["P", 0.3193, 0.3433, 0.9309], ["O", 0.5645, 0.8104, 0.785], ["O", 0.6818, 0.3048, 0.5986], ["O", 0.9825, 0.0027, 0.918], ["Ti", 0.2441, 0.9322, 0.7211], ["O", 0.0052, 0.3539, 0.6483], ["O", 0.1379, 0.204, 0.4965], ["O", 0.7454, 0.5457, 0.951], ["O", 0.8804, 0.8508, 0.8728], ["O", 0.7586, 0.7774, 0.5889], ["O", 0.984, 0.7546, 0.7312], ["O", 0.5143, 0.1609, 0.6716], ["O", 0.3864, 0.8647, 0.7435], ["O", 0.2688, 0.7962, 0.5857], ["Ti", 0.1248, 0.576, 0.8222], ["O", 0.9158, 0.9353, 0.5681], ["Ti", 0.6526, 0.6962, 0.8206], ["O", 0.3228, 0.2097, 0.6033], ["O", 0.7598, 0.483, 0.7455], ["O", 0.5927, 0.5407, 0.8082]]}, "definitions": "The barrier for holes is the channel's valence edge less the insulator's, and that for electrons is the insulator's conduction edge less the channel's. By our own rule, the glass's valence edge passes over one filled level for every 20 anions, which in oxides usually puts it 0.2 to 0.7 eV under the highest, and with nitrogen can put it further. Its conduction edge passes over up to as many empty levels that are spread over fewer than ten atoms.", "run_times": ["r²SCAN and HSE06 on the channel's crystal in our DFT code (8 atoms): 44 s on 16 vCPUs (Intel Xeon).", "melt, quench and vibrations of the glass with PET-MAD, 6 runs (93 atoms): 1,684 to 2,780 s each on 4 vCPUs (AMD EPYC).", "r²SCAN relaxation of the glass in our DFT code, 6 runs (93 atoms): 206 to 872 s each on 16 vCPUs (AMD EPYC, Intel Xeon).", "levels of the glass in our DFT code, once with HSE06 and twice with dielectric-dependent PBE0, 6 runs (93 atoms): 233 to 575 s each on 16 vCPUs (AMD EPYC, Intel Xeon).", "melt and quench of the insulator on the channel with PET-MAD, 10 runs (228 atoms): 474 to 2,053 s each on 16 vCPUs (AMD EPYC, Intel Xeon).", "r²SCAN relaxation of the stack in our DFT code, 10 runs (228 atoms): 266 to 1,125 s each on 16 vCPUs (AMD EPYC, Intel Xeon)."]}